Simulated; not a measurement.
{"formula": "ScZr2Mn9", "space_group": "C2", "property": "Bader charges", "method": {"name": "r²SCAN, with Bader's analysis of the density", "program": "our DFT code", "known_error": "In our tests on over 100 crystals, our DFT code's and VASP's mean charges of an element differed by 0.01 e in the median, and by about 0.3 e at most, in perchlorates, where our DFT code's match a calculation with all the electrons."}, "notes": ["Sites are numbered by element in the order of the structure's list, and are given only where an element's atoms differ by 0.05 e or more.", "A Bader charge is not an oxidation state: in a salt it's usually smaller, and in an alloy it also counts how the atoms share the space.", "Our own script averages the atoms' charges, and gives any maximum of the density on a bond between two like atoms of a non-metal or metalloid to those atoms.", "Electrons between the atoms, as in an electride, count as an atom's unless the density has a maximum there.", "The remaining notes are on the crystal's structure and ground state.", "A non-collinear magnetic order, of which none was calculated, may be lower.", "r²SCAN can give a metal moments that are too large, or that the real one lacks, and can choose the wrong order.", "r²SCAN's large moments on Mn made several metals' volumes over 5% too large in our tests."], "values": {"mean_charges_e": {"Sc": 1.56, "Zr": 1.23, "Mn": -0.45}, "charges_of_unlike_sites_e": {"Mn1": -0.52, "Mn2": -0.47, "Mn3": -0.46, "Mn4": -0.31, "Mn5": -0.51}, "mean_basin_volumes_Å3": {"Sc": 12.4, "Zr": 16.3, "Mn": 17.0}}, "structure": {"cell": {"a": 9.057, "b": 5.209, "c": 8.896, "beta": 109.4}, "sites": [["Sc", "2a", 0, 0, 0], ["Zr", "4c", 0.1446, 0.9801, 0.4273], ["Mn", "2b", 0, 0.4934, 0.5], ["Mn", "4c", 0.0819, 0.4681, 0.2475], ["Mn", "4c", 0.1624, 0.2183, 0.7463], ["Mn", "4c", 0.1675, 0.5159, 0.9983], ["Mn", "4c", 0.1684, 0.7325, 0.7432]], "relaxed_in": "r²SCAN", "starting_structure": "a calculated one from the Alexandria database"}, "ground_state": {"method": "r²SCAN", "program": "our DFT code", "energy_above_hull_meV_per_atom": 54, "magnetic_order": "antiferromagnetic"}, "notes_on_the_results": {"notes": ["The remaining notes are on the crystal's structure and ground state.", "The crystal's relaxation began in space group R-3m with 12 atoms in the primitive cell, and didn't keep that symmetry."]}, "run_times": {"this_property": ["Our DFT code, r²SCAN single point with Bader charges (24 atoms, 240 k-points, spin-polarised): 3.1 min on 16 vCPUs (AMD EPYC)."]}}